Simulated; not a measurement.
{"formula": "Ca4NiO6", "space_group": "R-3c", "property": "point defect", "of": {"defect": "Ca on Ni's site"}, "method": {"name": "r²SCAN supercell at one k-point, searched from several starting structures in PBEsol, corrected for its size, and set against HSE06's band edges", "program": "VASP 6.6.1, with our DFT code for the band edges and the permittivity, and pydefect 0.10.1 for the correction", "known_error": "This sort of defect wasn't checked systematically, but donors' levels deeper than 0.1 eV were 0.4 eV from measured ones on average, and anion vacancies' 0.6 eV, and localised holes were up to 0.8 eV too deep; formation energies were 0.5 eV off for Schottky and Frenkel pairs, nearly all in halides, and a like calculation of neutral oxygen vacancies was 0.8 eV off."}, "notes": ["Charges from 0 to −2 were calculated, in a supercell of 88 atoms whose images lie 11.1 Å apart. There, at one mean-value k-point, away from Γ, VASP relaxed ten defect structures with PBEsol, and then, with r²SCAN, the best at each charge that the defect held. A relaxation stops, often at its first step in the second functional, once it is predicted to gain under 4 meV more in the first or 8 meV in the second, and that gain is counted. One that runs out of steps may have up to 50 meV left. The size correction (after Kumagai and Oba) uses a static permittivity of 15.2 to 16.2 by axis.", "The remaining notes are on the crystal's structure and ground state.", "The gap in r²SCAN is typically 20 to 30% too narrow, by our tests."], "caution": "Some of these results are doubtful; see the notes after them.", "values": {"host_band_gap_eV": 3.04, "stable_charges": [0, -1, -2], "further_charges_may_be_stable": true, "transition_levels": [{"charges": "0/-1", "above_valence_band_eV": null, "below_conduction_band_eV": null}, {"charges": "-1/-2", "above_valence_band_eV": 1.25, "below_conduction_band_eV": 1.79, "kind": "hole localised at the defect"}], "formation_energy_with_fermi_level_at_valence_band_top_eV": {"0": 5.8, "-1": 6.24, "-2": 7.49}, "formation_energy_with_fermi_level_in_mid_gap_eV": 4.45, "growth_for_these_energies": {"chemical_potentials_from_elements_at_0_K_eV": {"Ca": -5.68, "Ni": -1.78}, "in_equilibrium_with": ["solid CaO from the Materials Project", "solid Ca₃Ni₂O₆ (structure by analogy)"]}, "unpaired_electrons": {"0": 0, "-1": 1, "-2": 0}, "capture_of_a_carrier": {"charge_before": -1, "captures": "electron", "zero_phonon_line_eV": 1.79, "relaxation_energy_eV": 0.62, "mean_phonon_energy_meV": 47, "huang_rhys_factor": 13.2, "classical_barrier_to_nonradiative_capture_eV": 0.54, "emission_peak_if_radiative_eV": 1.17, "emission_width_at_300_K_eV": 0.48}}, "structure": {"cell": {"a": 9.093, "c": 11.075}, "sites": [["Ca", "6a", 0, 0, 0.25], ["Ca", "18e", 0.3714, 0, 0.25], ["Ni", "6b", 0, 0, 0], ["O", "36f", 0.0296, 0.1846, 0.4006]], "relaxed_in": "r²SCAN", "starting_structure": "a guess, made by putting other elements into another crystal's structure, and relaxing or resizing it with learned potentials"}, "ground_state": {"method": "r²SCAN", "program": "our DFT code", "energy_above_hull_meV_per_atom": 0, "magnetic_order": "none"}, "notes_on_the_results": {"notes": ["Aligned by the mean electrostatic potential, HSE06's valence-band top lies 0.81 eV below r²SCAN's, and its conduction-band bottom 0.51 eV above r²SCAN's, whose gap is 1.72 eV with the supercell's settings. Unless it is said below, a deep level stays put while those edges move, so its depth changes by that edge's shift.", "The level (0/−1) isn't settled, since if the localised hole comes out too deep, it comes out too near the valence band. The crossing (0/−2) doesn't depend on that, and lies 0.84 eV above the valence-band top. At the level (−1/−2) the hole is localised on a pair of O that were 2.79 Å apart. Its energy is taken from the orbital that it empties, in the distorted cell with that orbital filled, since r²SCAN would spread it out, and moves with the valence-band top from r²SCAN to HSE06.", "At a charge of −2, it has 6 O at 2.22 Å, where Ni had 6 O at 1.91 Å. At a charge of 0, it has 6 O at 2.16 to 2.23 Å, where Ni had 6 O at 1.91 Å, and 2 O atoms have moved 0.8 to 1.0 Å off their sites, and two O have formed a bond of 1.54 Å. At a charge of −1 the defect has the localised hole. It is shared by two O, which close from 2.79 to 2.55 Å and hold 48% and 22% of its orbital.", "By these energies the crystal can't form from O₂ at 1000 K and 1 bar (−1.10 eV for O), so the growth that needs the least of that gas is taken, whether or not it is the best.", "At a charge of −1 the defect can capture an electron from the conduction-band bottom, which frees 1.79 eV. The atoms then move, by 2.1 amu^½ Å in mass-weighted distance, and give 0.62 eV to phonons, so the emission peaks at 1.17 eV. Of that relaxation, 0.22 eV is the correction for the cell's size, mostly for the ions' polarisation beyond it. The motion and its forces are only those within the cell. By the forces that set off that motion, the phonons' mean energy is 47 meV, and so the Huang–Rhys factor is 13. That makes the band 0.41 eV wide at half its height in the cold, and 0.48 eV at 300 K. The two states' parabolas cross 0.54 eV up, which is the classical barrier to capture without light. Any error in HSE06's gap passes into these energies. Stiff modes rule the phonons' mean energy, so the Huang–Rhys factor is a lower bound. The electron is taken from its band's edge, though by this method it first traps itself in this crystal, by 0.56 eV, which would lower the zero-phonon line by as much. In our tests in GaN, this method's emission peaks were 0.15 to 0.9 eV too low.", "No run was made at a positive charge, since the search stops where PBEsol shows no level of the defect's own for more holes, so such a state isn't ruled out.", "By this method a hole also traps itself in the perfect crystal, by perhaps 0.27 eV, so no more than the rest of its depth binds it to the defect.", "These numbers aren't settled, and are only for information. Counted from the valence-band top, the runs put the level (0/−1) at 0.44 eV.", "The supercell's shape and volume were held, and the strain around this Ca reaches its images, so the formation energies may be too high or too low.", "This Ca has no valence electron left to give once the defect's charge is −2, so at 0 the further holes are on the host's atoms. Only the nearest neighbours are listed, so longer bonds may be left out. The host's Ni may turn high-spin beside a defect, which wasn't sought, so lower states may have been missed. In such a compound of Ni, HSE06's gap may be too wide as well as too narrow, and the levels' depths err with it. The edges' error also passes into the formation energies of charged states, and of those with a shallow or localised carrier."]}, "run_times": {"this_property": ["Our DFT code, r²SCAN single point (22 atoms, 32 k-points): 10 s on 4 vCPUs (Intel Xeon).", "Our DFT code, HSE06 single point (22 atoms, 32 k-points): 48 s on 16 vCPUs (Intel Xeon).", "Our DFT code, r²SCAN single point with band energies (22 atoms, 108 k-points, bands at 4 k-points): 24 s on 4 vCPUs (Intel Xeon).", "Our DFT code, r²SCAN DFPT Γ-point phonons, permittivity and Born charges with their ground state (22 atoms, 54 k-points, further k-points of its own for the field's response): 97 s on 16 vCPUs (Intel Xeon).", "pydefect, finite-size charge corrections, 16 runs: 2 to 4 s each on 4 vCPUs (AMD EPYC), summing to 44 s.", "Its runs, timed or not, include those on the perfect crystal, and any on an element, but not those behind its hull of competing phases."]}}